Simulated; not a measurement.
{"property": "formation energy and charge levels of a defect in a 2D semiconductor or insulator", "host": "monolayer WSe₂ (2H)", "formula": "WSe2", "defect": "Mn on a site of W beside O on a site of Se", "symbol": "Mn_W–O_Se", "series": ["Atoms on a site of W, beside O on a site of Se, in monolayer WSe₂, with what is put in changing", "Monolayers with Mn on the site of a cation beside O on the site of an anion, with the host changing"], "method": "Plane-wave PAW DFT in our DFT code, on a free-standing monolayer that repeats only in its plane, with no symmetry and no vibrations. r²SCAN+rVV10 made 97 rough relaxations in a cell of 48 sites at one k-point, from different sites, remade bonds, random moves and net spins, and from the lowest neutral shapes among 120 relaxations in the learned potential PET-MAD and in another. r²SCAN+rVV10 relaxed the lowest few at each charge in the main cell of 108 sites at Γ, and HSE06, which has no dispersion here, relaxed the lowest few of those, and each charge's shape at the next. r²SCAN+rVV10 also tried HSE06's lowest. rev-vdW-DF2 relaxed only r²SCAN+rVV10's lowest, or failing that HSE06's. Each of these three functionals has its own lattice, which is held. Forces were brought under 0.025 eV/Å. The charges from −2 to +2 were tried. The screened hybrid is a single point on HSE06's structure. It is r²SCAN with a share of exact exchange that follows the sheet's calculated screening, from 6% at short range to 100% at long range. Spin–orbit coupling is only in the values that name it, which are single points with any moment along the normal. Each listed charge's lowest state in the main cell was tested by our DFT code's search for lower electronic states. A charged cell is corrected to a lone defect by our own form of the dielectric-slab correction (after Komsa and others, Phys. Rev. X 4, 031044), with r²SCAN+rVV10's static polarisabilities and the far atoms' potentials. The large cell has 243 sites.", "lab_check_and_known_error": "This kind missed its lab check for levels, sites and ionisation energies, and passed it for the type of doping. The levels were measured by tunnelling in Mo and W dichalcogenides on substrates, while these sheets are free, and are themselves uncertain by 0.1 to 0.35 eV. With spin–orbit shifts added, HSE06's one-electron levels missed 21 measured depths by 0.30 eV on average (14% of the gap, against a mark of 10%), mostly by being shallower, and ordered 87% of clearly different pairs rightly. Its charge transition levels missed 12 by 0.29 eV (15%), the screened hybrid's by 0.27 (14%), and both ordered only 55% rightly. HSE06 had the measured type of doping in 24 of 26 cases, and the site, shape or spin in 10 of 14, some of them measured on thicker crystals, and two hosts' ionisation energies missed by 3% on average. Before doubtful measurements were set aside those were 25 of 29, 10 of 15 and, for three hosts, 6%. No formation energy was checked against a measurement. In r²SCAN+rVV10, and mostly in Mo and W dichalcogenides, a cell about twice as large moved formation energies and levels by 0.02 eV on average (under 1% of the mean energy or gap), though a shallow carrier's can move by 0.2. In that functional VASP repeated 49 formation energies to 0.02 eV on average (0.7% of their mean size), and 99 levels to under 0.01 eV (0.3% of the gap). In 59 cases from across this kind, a search with three times the starts found an HSE06 state that was over 0.1 eV lower (4% of a typical gap) at 10 of 195 charges, by up to 0.85 eV, though at none in a Mo or W dichalcogenide.", "definitions": "A defect counts as named while its guests stay near their sites and no other atom leaves its own by most of a bond. Other defects of the same atoms, such as swaps, weren't searched in full. Charge transition levels are thermodynamic, between the lowest shapes and spins found at each charge, and include the weakly screened energy of charging a sheet in vacuum. Of the band gaps, only the screened hybrid's and G₀W₀'s have that energy too, so a level just beyond another method's edge (a negative depth) can be inside a free sheet's gap. The screened hybrid's depths can be a few tenths of an eV too large, as its gap is mostly wider than G₀W₀'s and lacks spin–orbit coupling. A substrate or a dielectric would narrow the gap, and make donors and acceptors shallower. A carrier spreads over the cell if its mean weight on the outer half of the atoms is over 60% of that on all. A charge that is only such a carrier isn't counted, and a method that doesn't hold a charge has no value for its levels. A defect that is positive at mid-gap acts as a donor, and one that is negative as an acceptor, while a neutral one may still be a deep trap. There two charges are given where a level lies within 0.1 eV, and a neutral defect's spread carrier counts as given up. The screening length is 2π times the in-plane polarisability. One-electron levels are Kohn–Sham eigenvalues above that method's valence band, aligned by the far atoms with no charge correction. They're among the ten bands on either side of the last filled one, less those that spread over the cell. Without spin or spin–orbit coupling each holds two electrons. HSE06's solid reservoirs have r²SCAN+rVV10's cells, which are scaled to its own minimum unless they hold layers, chains or molecules. In a limit that is rich in one of the host's elements, the monolayer sets the other's, and no further compound is considered. A method in which the monolayer is unstable against its elements has no such limits. Heights count from the bent sheet, and nearest atoms are in Å from the defect's middle, with z along the normal. Moments are Hirshfeld's. A small v is a vacancy.", "notes": ["The functionals differ over magnetic metals, and HSE06 suits them least, so formation energies from metallic Mn are less sure, though the levels don't rest on that. In HSE06, r²SCAN+rVV10 and rev-vdW-DF2 that metal has 4.0, 2.8 and 0.5 μB, and a cohesion of 2.3, 3.3 and 4.0 eV an atom.", "Mn_W–O_Se(+1) has another spin within 0.05 eV in HSE06, so its spin is undecided.", "Mn_W–O_Se(+1) has opposed moments in HSE06, which favours them, so it may be a broken-symmetry stand-in for the true spin state. Its largest moment is 3.2 μB there, and 2.3 in r²SCAN+rVV10.", "Mn_W–O_Se(+1) ended with other moments in rev-vdW-DF2 than it started with.", "Mn_W–O_Se(0) has opposed moments in HSE06, which favours them, so it may be a broken-symmetry stand-in for the true spin state. Its largest moment is 3.6 μB there, and 3.0 in r²SCAN+rVV10.", "Mn_W–O_Se(0) ended with another shape in rev-vdW-DF2 than it started with.", "Mn_W–O_Se(-1) has opposed moments in HSE06, which favours them, so it may be a broken-symmetry stand-in for the true spin state. Its largest moment is 3.7 μB there, and 3.3 in r²SCAN+rVV10.", "Mn_W–O_Se(-1) ended with other moments in rev-vdW-DF2 than it started with.", "Mn_W–O_Se(-2) has opposed moments in HSE06, which favours them, so it may be a broken-symmetry stand-in for the true spin state. Its largest moment is 4.1 μB there, and 3.4 in r²SCAN+rVV10.", "At the charge +2, r²SCAN+rVV10 didn't hold a further hole at the defect."], "host_values": {"lattice_constants_Å": {"HSE06": [3.287], "r²SCAN+rVV10": [3.299], "rev-vdW-DF2": [3.304]}, "bonds_in_HSE06_Å": {"W–Se": [2.52]}, "band_gap_eV": {"HSE06": 2.08, "screened hybrid": 2.58, "r²SCAN+rVV10": 1.7, "rev-vdW-DF2": 1.6, "r²SCAN+rVV10 with spin–orbit coupling": 1.41, "G₀W₀ from r²SCAN, on HSE06's structure": 2.35}, "valence_band_from_the_vacuum_eV": {"HSE06": -5.47, "screened hybrid": -5.77, "r²SCAN+rVV10": -5.34, "rev-vdW-DF2": -5.31, "r²SCAN+rVV10 with spin–orbit coupling": -5.09}, "static_screening_length_in_r²SCAN+rVV10_Å": 44.1, "formation_energy_eV_per_formula_unit": {"HSE06": -1.94, "r²SCAN+rVV10": -1.62, "rev-vdW-DF2": -1.48}}, "formation_energy_when_neutral_eV": {"from α-Mn, O₂ gas, bcc W and solid Se (P3_121)": {"HSE06": 0.42, "r²SCAN+rVV10": -0.43, "rev-vdW-DF2": -0.44, "r²SCAN+rVV10 in the large cell": -0.42}, "on the two limits": "They are lower bounds, since a guest's own compounds with the host's elements may form first, which can raise them by several eV.", "W-rich, with Mn from α-Mn and O from O₂ gas": {"HSE06": -0.56, "r²SCAN+rVV10": -1.24, "rev-vdW-DF2": -1.18}, "Se-rich, with Mn from α-Mn and O from O₂ gas": {"HSE06": -1.53, "r²SCAN+rVV10": -2.05, "rev-vdW-DF2": -1.92}}, "energy_to_part_it_into_its_two_neutral_defects_eV": {"HSE06": 0.24, "r²SCAN+rVV10": 0.03, "rev-vdW-DF2": -0.08}, "charge_with_the_Fermi_level_at_mid_gap": {"HSE06": "0", "screened hybrid": "0", "r²SCAN+rVV10": "0", "rev-vdW-DF2": "0"}, "charges_stable_within_the_gap": {"HSE06": [0, -1], "screened hybrid": [1, 0, -1]}, "charge_transition_levels": [{"transition": "(+1/0)", "from_the_vacuum_eV": {"HSE06": -5.47, "screened hybrid": -5.34, "r²SCAN+rVV10": -5.25, "rev-vdW-DF2": -5.09, "r²SCAN+rVV10 with spin–orbit coupling": -5.23, "r²SCAN+rVV10 in the large cell": -5.26}, "above_the_valence_band_eV": {"HSE06": 0.0, "screened hybrid": 0.42, "r²SCAN+rVV10": 0.09, "rev-vdW-DF2": 0.23, "r²SCAN+rVV10 with spin–orbit coupling": -0.14, "r²SCAN+rVV10 in the large cell": 0.08}, "below_the_conduction_band_eV": {"HSE06": 2.08, "screened hybrid": 2.15, "r²SCAN+rVV10": 1.61, "rev-vdW-DF2": 1.37, "r²SCAN+rVV10 with spin–orbit coupling": 1.55, "r²SCAN+rVV10 in the large cell": 1.62}}, {"transition": "(0/-1)", "from_the_vacuum_eV": {"HSE06": -4.24, "screened hybrid": -4.21, "r²SCAN+rVV10": -4.15, "rev-vdW-DF2": -4.02, "r²SCAN+rVV10 with spin–orbit coupling": -4.14, "r²SCAN+rVV10 in the large cell": -4.16}, "above_the_valence_band_eV": {"HSE06": 1.23, "screened hybrid": 1.55, "r²SCAN+rVV10": 1.19, "rev-vdW-DF2": 1.29, "r²SCAN+rVV10 with spin–orbit coupling": 0.95, "r²SCAN+rVV10 in the large cell": 1.18}, "below_the_conduction_band_eV": {"HSE06": 0.85, "screened hybrid": 1.02, "r²SCAN+rVV10": 0.51, "rev-vdW-DF2": 0.3, "r²SCAN+rVV10 with spin–orbit coupling": 0.47, "r²SCAN+rVV10 in the large cell": 0.52}}, {"transition": "(-1/-2)", "from_the_vacuum_eV": {"HSE06": -3.27, "screened hybrid": -3.16, "r²SCAN+rVV10": -3.19, "rev-vdW-DF2": -2.99, "r²SCAN+rVV10 with spin–orbit coupling": -3.18, "r²SCAN+rVV10 in the large cell": -3.2}, "above_the_valence_band_eV": {"HSE06": 2.2, "screened hybrid": 2.6, "r²SCAN+rVV10": 2.16, "rev-vdW-DF2": 2.32, "r²SCAN+rVV10 with spin–orbit coupling": 1.91, "r²SCAN+rVV10 in the large cell": 2.14}, "below_the_conduction_band_eV": {"HSE06": -0.13, "screened hybrid": -0.03, "r²SCAN+rVV10": -0.45, "rev-vdW-DF2": -0.73, "r²SCAN+rVV10 with spin–orbit coupling": -0.5, "r²SCAN+rVV10 in the large cell": -0.44}}], "agreement_of_the_methods": "HSE06, r²SCAN+rVV10 and rev-vdW-DF2 disagree on the sign of the formation energy from the elements, and span 0.86 eV, or 195% of the largest. HSE06, screened hybrid, r²SCAN+rVV10 and rev-vdW-DF2 agree on its charge at mid-gap. From the vacuum, the 4 functionals' (+1/0) levels span 0.38 eV, or 18% of HSE06's gap. From the vacuum, the 4 functionals' (0/-1) levels span 0.22 eV, or 11% of HSE06's gap. From the vacuum, the 4 functionals' (-1/-2) levels span 0.28 eV, or 13% of HSE06's gap.", "states": [{"charge": 1, "method": "HSE06", "net_spin_μB": 0, "structure": "One Mn lies 0.06 Å along the normal and 0.22 Å sideways from a site of W, with 1 O at 2.00 Å, 5 Se at 2.47, 2.50 (×2) and 2.53 (×2) Å and 6 W at 3.05 (×2), 3.32 (×2) and 3.53 (×2) Å. One O lies 0.72 Å inwards and 0.06 Å sideways from a site of Se, with 1 Mn at 2.00 Å and 2 W at 2.04 Å. The two sites are 2.52 Å apart. The Mn and the O are 2.00 Å apart.", "largest_moments_μB": ["Mn 3.19", "W -0.34", "W -0.34", "W -0.31", "W -0.31", "W -0.25", "W -0.25"], "Bader_charges_e": ["Mn +1.09", "O -1.15"], "one_electron_levels_in_the_gap_eV": {"HSE06": ["0.86: up, empty, 41% on W, 35% on Se, 17% on Mn, 8% on O", "1.02 (×2): up, empty, 64% on Se, 18% on W, 17% on Mn", "1.20: up, empty, 55% on W, 37% on Se, 7% on Mn", "1.25: up, empty, 63% on W, 29% on Se, 5% on Mn", "1.81: down, empty, 78% on W, 21% on Se"], "r²SCAN+rVV10 with spin–orbit coupling": ["0.34: empty", "0.59: empty", "0.67 (×2): empty", "0.70: empty", "1.21: empty"]}, "charge_correction_eV": 0.72, "nearest_atoms": ["Mn 0.00 -0.87 -0.12", "O 0.00 0.87 0.87", "W -1.54 1.76 -0.12", "W 1.54 1.76 -0.12", "Se -1.56 -1.96 1.54", "Se 1.56 -1.96 1.54", "Se 0.00 0.82 -1.92", "Se 1.61 -2.03 -1.65", "Se -1.61 -2.03 -1.65", "Se 3.18 0.83 1.59", "Se -3.18 0.83 1.59", "Se -1.60 3.61 1.60", "Se 1.60 3.61 1.60", "W 3.31 -1.08 -0.04", "W -3.31 -1.08 -0.04", "W 1.67 -3.98 -0.01", "W -1.67 -3.98 -0.01", "W 0.00 4.60 -0.07"], "next_states_found": [{"higher_by_eV": {"HSE06": 0.04}, "net_spin_μB": 2, "structure": "One Mn lies 0.10 Å along the normal and 0.10 Å sideways from a site of W, with 1 O at 2.44 Å, 5 Se at 2.44, 2.46, 2.49, 2.52 and 2.70 Å and 6 W at 3.23, 3.26, 3.29, 3.32 and 3.38 (×2) Å. One O lies 0.69 Å inwards and 0.21 Å sideways from a site of Se, with 2 W at 1.95 and 2.01 Å and 1 Mn at 2.44 Å. The two sites are 2.52 Å apart. The Mn and the O are 2.44 Å apart. Its moments are opposed (a broken-symmetry state), so this isn't a true gap between multiplets."}, {"higher_by_eV": {"HSE06": 0.19}, "net_spin_μB": 2, "structure": "One Mn lies 0.06 Å along the normal and 0.31 Å sideways from a site of W, with 1 O at 1.98 Å, 5 Se at 2.44, 2.53 (×2) and 2.55 (×2) Å and 4 W at 3.00 (×2) and 3.33 (×2) Å. One O lies 0.71 Å inwards and 0.12 Å sideways from a site of Se, with 1 Mn at 1.98 Å and 2 W at 2.04 Å. The two sites are 2.52 Å apart. The Mn and the O are 1.97 Å apart. Its moments are opposed (a broken-symmetry state), so this isn't a true gap between multiplets."}]}, {"charge": 0, "method": "HSE06", "net_spin_μB": 1, "structure": "One Mn lies 0.07 Å along the normal from a site of W, with 1 O at 2.33 Å, 5 Se at 2.47 (×2), 2.49 (×2) and 2.66 Å and 6 W at 3.27 (×2) and 3.31 (×4) Å. One O lies 0.69 Å inwards and 0.17 Å sideways from a site of Se, with 2 W at 1.99 Å and 1 Mn at 2.33 Å. The two sites are 2.52 Å apart. The Mn and the O are 2.34 Å apart.", "largest_moments_μB": ["Mn 3.60", "W -0.33", "W -0.33", "W -0.29", "W -0.29", "W -0.28", "W -0.28"], "Bader_charges_e": ["Mn +1.10", "O -1.17"], "one_electron_levels_in_the_gap_eV": {"HSE06": ["1.16: up, empty, 55% on W, 37% on Se, 7% on Mn", "1.33: up, empty, 57% on W, 35% on Se, 6% on Mn", "1.40: up, empty, 68% on Se, 25% on Mn, 8% on W", "1.53: up, empty, 63% on W, 30% on Se", "0.12: down, filled, 61% on W, 28% on Se, 6% on Mn, 5% on O"], "r²SCAN+rVV10 with spin–orbit coupling": ["0.69: empty", "0.77: empty", "0.86: empty", "1.04: empty"]}, "nearest_atoms": ["Mn 0.00 -1.05 -0.14", "O 0.00 1.05 0.90", "W -1.52 1.85 -0.11", "W 1.52 1.85 -0.11", "Se 1.59 -1.92 1.57", "Se -1.59 -1.92 1.57", "Se 1.66 -2.00 -1.70", "Se -1.66 -2.00 -1.70", "Se 0.00 0.93 -1.91", "Se 3.16 0.89 1.59", "Se -3.16 0.89 1.59", "Se -1.61 3.70 1.61", "Se 1.61 3.70 1.61", "W 3.31 -1.03 -0.04", "W -3.31 -1.03 -0.05", "W 1.68 -3.90 -0.04", "W -1.68 -3.90 -0.04", "W 0.00 4.69 -0.06"], "next_states_found": [{"higher_by_eV": {"HSE06": 0.31}, "net_spin_μB": 3, "structure": "One Mn lies 0.17 Å sideways from a site of W, with 1 O at 2.14 Å, 5 Se at 2.54 (×4) and 2.69 Å and 6 W at 3.13 (×2), 3.30 (×2) and 3.52 (×2) Å. One O lies 0.72 Å inwards and 0.20 Å sideways from a site of Se, with 2 W at 2.00 Å and 1 Mn at 2.14 Å. The two sites are 2.52 Å apart. The Mn and the O are 2.14 Å apart. Its moments are opposed (a broken-symmetry state), so this isn't a true gap between multiplets."}, {"higher_by_eV": {"HSE06": 0.33}, "net_spin_μB": 3, "structure": "One Mn lies 0.08 Å along the normal and 0.17 Å sideways from a site of W, with 1 O at 2.40 Å, 5 Se at 2.45 (×2), 2.48, 2.51 and 2.73 Å and 6 W at 3.19, 3.21, 3.28 (×2), 3.43 and 3.47 Å. One O lies 0.71 Å inwards and 0.16 Å sideways from a site of Se, with 2 W at 1.98 and 2.00 Å and 1 Mn at 2.40 Å. The two sites are 2.52 Å apart. The Mn and the O are 2.41 Å apart."}]}, {"charge": -1, "method": "HSE06", "net_spin_μB": 2, "structure": "One Mn lies 0.09 Å sideways from a site of W, with 1 O at 2.22 Å, 5 Se at 2.50 (×4) and 2.73 Å and 6 W at 3.19 (×2), 3.29 (×2) and 3.42 (×2) Å. One O lies 0.72 Å inwards and 0.19 Å sideways from a site of Se, with 2 W at 1.99 Å and 1 Mn at 2.22 Å. The two sites are 2.52 Å apart. The Mn and the O are 2.22 Å apart.", "largest_moments_μB": ["Mn 3.71", "W -0.31", "W -0.31", "W -0.28", "W -0.28", "Se -0.13", "Se -0.13"], "Bader_charges_e": ["Mn +1.13", "O -1.18"], "one_electron_levels_in_the_gap_eV": {"HSE06": ["0.11: up, filled, 57% on Se, 23% on W, 14% on Mn, 6% on O", "0.62: up, filled, 56% on W, 38% on Se, 6% on Mn", "1.57 (×3): up, empty, 45% on Se, 42% on W, 12% on Mn", "0.14: down, filled, 65% on W, 30% on Se, 5% on Mn", "0.19: down, filled, 65% on W, 29% on Se", "0.33: down, filled, 56% on W, 32% on Se, 8% on Mn"], "r²SCAN+rVV10 with spin–orbit coupling": ["0.10: filled", "0.13: filled", "0.22: filled", "0.51: filled", "0.93: empty", "1.01: empty", "1.11: empty"]}, "charge_correction_eV": 0.76, "nearest_atoms": ["Mn 0.00 -1.00 -0.11", "O 0.00 1.00 0.86", "W -1.52 1.81 -0.15", "W 1.52 1.81 -0.15", "Se 1.57 -1.99 1.57", "Se -1.57 -1.99 1.57", "Se 1.61 -2.06 -1.68", "Se -1.61 -2.06 -1.68", "Se 0.00 0.97 -1.99", "Se 3.14 0.82 1.56", "Se -3.14 0.82 1.56", "Se -1.60 3.64 1.59", "Se 1.60 3.64 1.59", "W 3.29 -1.12 -0.05", "W -3.29 -1.12 -0.05", "W 1.62 -4.01 -0.02", "W -1.62 -4.01 -0.02", "W 0.00 4.63 -0.08"], "next_states_found": [{"higher_by_eV": {"HSE06": 0.37}, "net_spin_μB": 4, "structure": "One Mn lies 0.12 Å sideways from a site of W, with 1 O at 2.28 Å, 5 Se at 2.44 (×2), 2.51 (×2) and 2.82 Å and 6 W at 3.19, 3.21, 3.28, 3.35, 3.38 and 3.46 Å. One O lies 0.75 Å inwards and 0.17 Å sideways from a site of Se, with 2 W at 1.99 Å and 1 Mn at 2.28 Å. The two sites are 2.52 Å apart. The Mn and the O are 2.28 Å apart."}]}, {"charge": -2, "method": "HSE06", "net_spin_μB": 3, "structure": "One Mn lies 0.24 Å sideways from a site of W, with 1 O at 2.13 Å, 5 Se at 2.62 (×2) and 2.64 (×3) Å and 6 W at 3.08 (×2), 3.31 (×2) and 3.55 (×2) Å. One O lies 0.70 Å inwards and 0.24 Å sideways from a site of Se, with 2 W at 1.99 Å and 1 Mn at 2.13 Å. The two sites are 2.52 Å apart. The Mn and the O are 2.13 Å apart.", "largest_moments_μB": ["Mn 4.12", "W -0.36", "W -0.36", "W -0.22", "W -0.22"], "Bader_charges_e": ["Mn +1.17", "O -1.18"], "one_electron_levels_in_the_gap_eV": {"HSE06": ["0.39: up, filled, 59% on Se, 20% on Mn, 14% on W, 7% on O", "0.82: up, filled, 57% on W, 37% on Se, 6% on Mn", "0.86: up, filled, 78% on Se, 15% on Mn, 8% on W", "1.74: up, empty, 52% on W, 39% on Se, 7% on Mn", "1.77: up, empty, 63% on W, 29% on Se, 5% on Mn", "0.32 (×2): down, filled, 60% on W, 32% on Se, 6% on Mn", "0.70: down, filled, 58% on W, 34% on Se, 6% on Mn"], "r²SCAN+rVV10 with spin–orbit coupling": ["0.24: filled", "0.38: filled", "0.42: filled", "0.66: filled", "0.81: filled", "1.15: empty", "1.34: empty"]}, "charge_correction_eV": 3.05, "nearest_atoms": ["Mn 0.00 -0.95 -0.09", "O 0.00 0.95 0.87", "W -1.52 1.73 -0.15", "W 1.52 1.73 -0.15", "Se 1.63 -2.13 1.61", "Se -1.63 -2.13 1.61", "Se -1.66 -2.19 -1.70", "Se 1.66 -2.19 -1.70", "Se 0.00 0.90 -2.00", "Se -1.60 3.55 1.59", "Se 1.61 3.55 1.59", "Se 3.14 0.71 1.56", "Se -3.14 0.71 1.56", "W 3.30 -1.24 -0.05", "W -3.30 -1.24 -0.05", "W 1.63 -4.10 -0.01", "W -1.63 -4.10 -0.01", "W 0.00 4.54 -0.08"], "next_states_found": [{"higher_by_eV": {"HSE06": 0.11}, "net_spin_μB": 3, "structure": "One Mn lies 0.07 Å sideways from a site of W, with 1 O at 2.24 Å, 5 Se at 2.48 (×3), 2.49 and 2.75 Å and 6 W at 3.19, 3.25, 3.29, 3.37 (×2) and 3.38 Å. One O lies 0.73 Å inwards and 0.16 Å sideways from a site of Se, with 2 W at 1.96 and 2.02 Å and 1 Mn at 2.24 Å. The two sites are 2.52 Å apart. The Mn and the O are 2.25 Å apart. Its moments are opposed (a broken-symmetry state), so this isn't a true gap between multiplets."}, {"higher_by_eV": {"HSE06": 0.43}, "net_spin_μB": 5, "structure": "One Mn lies 0.12 Å sideways from a site of W, with 1 O at 2.31 Å, 5 Se at 2.44 (×2), 2.50 (×2) and 2.83 Å and 6 W at 3.24 (×2), 3.29, 3.32, 3.40 and 3.46 Å. One O lies 0.76 Å inwards and 0.15 Å sideways from a site of Se, with 2 W at 1.96 and 2.02 Å and 1 Mn at 2.31 Å. The two sites are 2.52 Å apart. The Mn and the O are 2.31 Å apart."}]}], "lowest_neutral_shapes_of_the_search": [{"method": "r²SCAN+rVV10, roughly, in the small cell", "above_the_lowest_eV": 0.0, "net_spin_μB": 1, "structure": "One Mn lies 0.14 Å along the normal and 0.10 Å sideways from a site of W, with 5 Se at 2.42 (×2), 2.47 (×2) and 2.55 Å and 6 W at 3.24 (×2), 3.31 (×2) and 3.33 (×2) Å. One O lies 0.63 Å inwards and 0.20 Å sideways from a site of Se, with 2 W at 1.99 Å. The two sites are 2.52 Å apart. The Mn and the O are 2.50 Å apart."}, {"method": "r²SCAN+rVV10, roughly, in the small cell", "above_the_lowest_eV": 0.08, "net_spin_μB": 1, "structure": "One Mn lies 0.08 Å along the normal and 0.26 Å sideways from a site of W, with 1 O at 2.02 Å, 5 Se at 2.42, 2.46 (×2) and 2.50 (×2) Å and 6 W at 3.01 (×2), 3.31 (×2) and 3.57 (×2) Å. One O lies 0.68 Å inwards and 0.09 Å sideways from a site of Se, with 1 Mn at 2.02 Å and 2 W at 2.04 Å. The two sites are 2.53 Å apart. The Mn and the O are 2.02 Å apart."}, {"method": "r²SCAN+rVV10, roughly, in the small cell", "above_the_lowest_eV": 0.84, "net_spin_μB": 5, "structure": "One Mn lies 0.38 Å sideways from a site of W, with 1 O at 2.02 Å, 5 Se at 2.42 (×2), 2.54, 2.76 and 2.78 Å and 4 W at 2.88, 3.06, 3.22 and 3.50 Å. One O lies 0.72 Å inwards and 0.11 Å sideways from a site of Se, with 1 Mn at 2.02 Å and 2 W at 2.04 Å. The two sites are 2.52 Å apart. The Mn and the O are 2.01 Å apart."}], "run_times": ["r²SCAN+rVV10 single point in our DFT code (48 atoms): 18 s on 4 vCPUs (AMD EPYC).", "r²SCAN+rVV10 rough relaxations of the search, up to eight in turn, in our DFT code, 23 runs (48 atoms): 62 to 1,679 s each on 4 vCPUs (AMD EPYC 9755).", "relaxations with a learned potential, and not DFT (48 atoms): 5 s on one shared H100.", "relaxations with the learned potential PET-MAD, and not DFT (48 atoms): 107 s on 16 vCPUs (AMD EPYC).", "r²SCAN+rVV10 single point in our DFT code, 6 runs (108 atoms): 47 to 252 s each on 16 vCPUs (AMD EPYC, AMD EPYC 9755, Intel Xeon 6975P-C, Intel Xeon Platinum 8375C).", "r²SCAN+rVV10 relaxation in our DFT code, 20 runs (108 atoms): 279 to 483 s each on 16 vCPUs (AMD EPYC 9755, Intel Xeon 6975P-C).", "HSE06 single point in our DFT code (108 atoms): 17 s on one H200.", "HSE06 relaxation in our DFT code, 20 runs (108 atoms): 24 to 56 s each on one H100.", "HSE06 search for a lower electronic state in our DFT code, 5 runs (108 atoms): 62 to 78 s each on one H100.", "r²SCAN+rVV10 search for a lower electronic state in our DFT code, 5 runs (108 atoms): 498 to 838 s each on 16 vCPUs (Intel Xeon 6975P-C, Intel Xeon Platinum 8375C, Intel Xeon Platinum 8488C).", "screened hybrid single point in our DFT code (108 atoms): 36 s on one H200.", "screened hybrid single point with a search for a lower electronic state in our DFT code, 4 runs (108 atoms): 117 to 144 s each on one H100.", "rev-vdW-DF2 single point in our DFT code (108 atoms): 42 s on 16 vCPUs (AMD EPYC).", "rev-vdW-DF2 relaxation with a search for a lower electronic state in our DFT code, 4 runs (108 atoms): 478 to 674 s each on 16 vCPUs (AMD EPYC 9755, Intel Xeon 6975P-C).", "r²SCAN+rVV10 spin–orbit single point in our DFT code (108 atoms): 15 s on one H200.", "r²SCAN+rVV10 spin–orbit single point with a search for a lower electronic state in our DFT code, 4 runs (108 atoms): 46 to 49 s each on one H100.", "r²SCAN+rVV10 single point in our DFT code (243 atoms): 18 s on one H200.", "r²SCAN+rVV10 relaxation in our DFT code, 4 runs (243 atoms): 37 to 57 s each on one H100."]}